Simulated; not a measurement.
{"formula": "Ba3BiO6", "space_group": "R-3", "property": "magnetic moments under pressure", "method": {"name": "r²SCAN, from cells of slightly less and more volume with the shape and atoms relaxed, at 0 K", "program": "dft", "known_error": "In our tests of r²SCAN on three strongly magnetic metals, the net moment's fall with pressure was within 12% of the measured one in two of them, but three times too small in YFe₂, and in 29 crystals whose d ln m/d ln V was 1 or more, another meta-GGA found no magnetic order in half, and typically differed by a factor of two in the rest."}, "notes": ["The values leave out spin–orbit coupling.", "The remaining notes are on the crystal's structure and ground state.", "r²SCAN can give a metal moments that are too large, or that the real one lacks, and can choose the wrong order."], "caution": "Some of these results are doubtful; see the notes after them.", "values": {"log_moment_slope_with_log_volume": 0.23, "hydrostatic_bulk_modulus_GPa": 69.8}, "structure": {"cell": {"a": 6.506, "c": 15.133}, "sites": [["Ba", "3a", 0, 0, 0], ["Ba", "6c", 0, 0, 0.2622], ["Bi", "3b", 0, 0, 0.5], ["O", "18f", 0.0469, 0.2829, 0.5813]], "relaxed_in": "r²SCAN", "starting_structure": "a calculated one from the Alexandria database"}, "ground_state": {"method": "r²SCAN", "program": "dft", "energy_above_hull_meV_per_atom": 82, "magnetic_order": "ferromagnetic", "kind_of_order_is_decided_in_this_method": false}, "notes_on_the_results": {"notes": ["With 2% less and more volume (steps of 0.02 in ln V), and the shape and atoms relaxed, in the same magnetic order, the pressure changes by +1.43 and −1.37 GPa, which is a bulk modulus of 69.8 GPa. Each 1% of volume changes a by 0.27% and c by 0.46%.", "The integral of the spin density's size, which is 0.12 μB per atom, changes by −0.45% when squeezed and by +0.48% when stretched, so d ln m/d ln V is 0.23. The net moment doesn't change.", "Its elastic constants didn't settle whether the structure is mechanically stable, and these results are for it with its symmetry kept.", "The remaining notes are on the crystal's structure and ground state.", "Another structure of this formula, one from Alexandria in space group P2_1/c, lies 12 meV per atom below the crystal.", "The crystal's carriers and moments are those of holes in its anions' p bands. A functional without exact exchange spreads such holes too far, and so can a hybrid on the same symmetric structure. A real crystal would probably trap them, on single anions or in bonds between two, and not be a magnetic metal."]}, "run_times": {"this_property": ["r²SCAN relaxation in a fixed cell, 5 runs (10 atoms, 8×8×8 k-mesh, spin-polarised): from 15 s (1 step) to 28 s (4 steps) on 16 vCPUs (AMD EPYC), summing to 1.7 min."]}}